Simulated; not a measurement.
{"formula": "Y4CoSn", "space_group": "C2/c", "property": "Mössbauer parameters", "of": {"nucleus": "119Sn"}, "method": {"name": "r²SCAN", "program": "dft", "known_error": "In our tests its isomer shifts missed 27 measured ones by 0.12 mm/s on average, and its splittings were typically a quarter off, and too large for tin(II)."}, "notes": ["The parameters are for atoms at rest. Velocities are for the γ ray of 23.87 keV. The splitting has the sign of eQVzz, for the excited level's tabulated quadrupole moment Q of −132 mb (Stone, IAEA, INDC(NDS)-0833, 2021).", "The hyperfine field rests on the calculated magnetic order, leaves out its orbital and dipolar parts, and isn't given as a value. At Sb in Pd₂MnSb it was 15% too large (Phys. Rev. C 13, OSTI 7362589).", "The isomer shift is against CaSnO₃ or SnO₂, from the density at the nucleus by a straight line that is fitted to the measured shifts of 27 sites. How well it ranks similar crystals hasn't been tested.", "Spin–orbit coupling is left out, which can move the gradients at and beside Sn. In our tests it moved some heavy elements' by next to nothing, and Bi's in Bi₂Se₃ by over half.", "The gradients are those of the magnetic state, whose order, uneven filling of the orbitals or slight distortion can give a site a gradient or an asymmetry that the structure's symmetry forbids.", "The remaining notes are on the crystal's structure and ground state.", "r²SCAN puts the magnetic metals Cr, Fe and Co too low in energy beside many of their compounds, so one that has been made can seem unstable, most of all where that element is among its competing phases.", "r²SCAN can give a metal moments that are too large, or that the real one lacks, and can choose the wrong order."], "structure": {"cell": {"a": 8.637, "b": 13.054, "c": 6.159, "beta": 109.4}, "sites": [["Y", "8f", 0.1068, 0.1674, 0.0505], ["Y", "8f", 0.2172, 0.4257, 0.3849], ["Co", "4e", 0, 1.0003, 0.25], ["Sn", "4e", 0, 0.6265, 0.25]], "relaxed_in": "r²SCAN", "starting_structure": "a calculated one from the Alexandria database"}, "values": {"sites": {"Sn": {"isomer_shift_mm_per_s": 1.79, "quadrupole_splitting_mm_per_s": -1.04, "Vzz_1e21_V_per_m2": 12.5, "asymmetry": 0.06, "Vzz_axis": "along c", "contact_hyperfine_field_T": null}}}, "ground_state": {"method": "r²SCAN", "program": "dft", "energy_above_hull_meV_per_atom": 82, "magnetic_order": "antiferromagnetic"}, "notes_on_the_results": {"notes": ["At Sn the calculation gives a contact hyperfine field of size 6.8 T.", "By Löwdin's projections, Sn's valence shell holds 1.39 s and 3.36 p electrons, of which the p orbital along the axis of Vzz holds 1.08 electrons, and the two across it 1.14 each on average. These counts move charge from anions to cations, so they compare only between sites with like neighbours, and to about 0.03 electron. In our tests an imbalance of under 0.2 electron followed the gradient poorly. In a few test crystals an s electron was worth about +3.6 mm/s of shift, and a p electron −0.4."]}, "run_times": {"this_property": ["r²SCAN single point with electric field gradients, 2 runs (24 atoms, spin-polarised): 3.6 min (144 k-points) and 8.3 min (288 k-points) on 16 vCPUs (Intel Xeon).", "r²SCAN single point (24 atoms, 144 k-points, spin-polarised): 5.6 min on 16 vCPUs (Intel Xeon).", "Together these used 4.7 vCPU-hours."]}}